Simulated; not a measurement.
{"formula": "NaIn4I5", "space_group": "I4/m", "property": "refractive index and optical absorption", "method": {"name": "r²SCAN+rVV10 by independent particles, moved to HSE06's gap, without excitons, local fields, phonons or spin–orbit coupling", "program": "dft", "known_error": "In our tests on 54 crystals with direct gaps over 1.2 eV, it missed the refractive index measured below the gap by 3% on average, while Abbe numbers were about a quarter too high, and absorption near the edge was often only half the measured."}, "notes": ["The onsets share the error of HSE06's gap. In our tests on 31 oxides and halides of Zn, Cd, Ga, In, Ge, Sn or Sb, HSE06's gap was nearly always narrower than the measured one, by 0.55 eV on average.", "Coordinates of k are in the reciprocal axes of the conventional cell.", "The remaining notes are on the crystal's structure and ground state.", "The gap of a halide in r²SCAN+rVV10 is typically 25 to 35% too narrow, by our tests."], "caution": "Some of these results are doubtful; see the notes after them.", "values": {"refractive_index_at_long_wavelengths": 2.53, "electronic_permittivity": 6.41, "refractive_index_at_589_nm": 2.99, "refractive_index_at_589_nm_by_polarisation": {"across c": 2.91, "along c": 3.12}, "birefringence_at_long_wavelengths": 0.072, "birefringence_at_589_nm": 0.21, "abbe_number": null, "onset_of_direct_absorption_at_1_per_μm_eV": 2.12, "onset_above_band_gap_eV": 0.02, "onset_of_direct_absorption_at_10_per_μm_eV": 2.66, "direct_absorption_at_589_nm_per_μm": 0.63, "efficiency_of_an_ideal_solar_cell_0.5_μm_thick_by_direct_absorption_percent": 19.7}, "structure": {"cell": {"a": 10.74, "c": 6.798}, "sites": [["Na", "2a", 0, 0, 0], ["In", "8h", 0.1961, 0.4045, 0], ["I", "2b", 0, 0, 0.5], ["I", "8h", 0.1045, 0.7242, 0]], "relaxed_in": "r²SCAN+rVV10", "starting_structure": "a calculated one from the Alexandria database"}, "ground_state": {"method": "r²SCAN+rVV10", "program": "dft", "energy_above_hull_meV_per_atom": 55, "magnetic_order": "none"}, "notes_on_the_results": {"notes": ["Every transition is moved up by 0.33 eV, which makes the least direct gap 2.10 eV, as in HSE06. That is also its band gap.", "The transition across r²SCAN+rVV10's least direct gap, at the zone-boundary point k = (0.5, 0, 0.5), is allowed: its Kane energy 2|p|²/m is 1.10 eV, as a mean over polarisations (0.79 across c and 1.7 along c).", "The polarisations' onsets lie close together: their spread, from where one reaches 1 per μm to where all do, is 0.03 eV.", "Up to 9 eV, the mean ε₂, smoothed by 0.1 eV, has a peak of 11 at 3.8 eV.", "Light of 589 nm lies above the direct gap, so the index there is the real part of a complex one, which we haven't tested and which can change fast with the wavelength. The mean index rises by 0.3856 from 656 to 486 nm, for an Abbe number of 5.2, which doesn't count, since the crystal absorbs at or near those wavelengths.", "Sunlight (AM1.5G) offers 12.5 mA/cm² above the band gap of 2.10 eV, of which a film 500 nm thick on a mirror, with no reflection at its front, absorbs 11.9. With only the radiative loss of a perfect absorber with that gap, a film's efficiency would be 19.7%.", "Spin–orbit coupling, which is left out, narrows the least direct gap by 0.06 eV, and may move the onsets by as much."]}, "run_times": {"this_property": ["HSE06 single point with band energies (10 atoms, 45 k-points, bands at 2 k-points): 33 s on 16 vCPUs (Intel Xeon).", "r²SCAN+rVV10 single point with independent-particle optics (10 atoms, 45 k-points, 139 bands, k·p interpolation between the k-points): 81 s on 4 vCPUs (Intel Xeon).", "r²SCAN+rVV10 single point with independent-particle optics (10 atoms, 45 k-points, 1 k-point for the optics, 22 empty bands): 46 s on 4 vCPUs (Intel Xeon).", "Together these used 17 vCPU-minutes."]}}